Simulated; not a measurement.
{"formula": "Zr3GeB", "space_group": "Cmcm", "property": "relaxed structure and formation energy", "method": {"name": "r²SCAN", "program": "dft", "known_error": "On alloys and other crystals with few anions or none in our tests, it missed measured formation enthalpies by 0.05 eV per atom and volumes by 1.5% on average. Its competing phases and elements may have used any of our builds. Put on one zero, their energies agreed within 0.13 meV per atom in nine of ten, but about one magnetic run in fifty ended in another state."}, "notes": ["A learned potential took the relaxation's first steps, and DFT finished it. No distortion of lower symmetry was looked for, except any that an order of spins or orbitals brings, so the crystal may be unstable against one.", "The hull is built from a list of measured and predicted phases of these elements, in the same method. Most of those were relaxed by a learned potential and then loosely by DFT, which in a few left the potential's cell as it was.", "In our tests the cohesive energies of 22 transition metals missed by 0.4 eV per atom on average, and a compound carries its elements' errors in proportion.", "The states at the Fermi level are averaged over about 0.1 eV.", "A label such as Zr1 counts that element's sites, in the structure's order.", "Our list of phases has no other structure of this formula, so none was compared."], "values": {"formation_energy_eV_per_atom": -0.718, "energy_above_hull_meV_per_atom": 85, "cohesive_energy_eV_per_atom": 6.15, "band_gap_eV": 0.0, "states_at_fermi_level_per_eV_per_atom": 0.63, "unenhanced_sommerfeld_coefficient_mJ_per_K2_per_mol_of_atoms": 1.48, "density_g_per_cm3": 6.48, "volume_Å3_per_atom": 18.31, "magnetic_order": "none", "dimensions_of_bonding": 3, "is_polar": false, "nearest_neighbours_Å": {"Zr–B": 2.37, "Zr–Ge": 2.84}, "neighbours": {"Zr1": "2 B at 2.37 Å (149° apart), 3 Ge (2 at 2.84 and 1 at 3.33 Å) and 10 Zr (4 at 3.35, 4 at 3.40 and 2 at 3.65 Å)", "Zr2": "2 B at 2.41 Å (98° apart), 3 Ge (2 at 2.84 and 1 at 3.04 Å) and 10 Zr at 3.15 to 3.65 Å", "Ge": "9 Zr (6 at 2.84, 2 at 3.04 and 1 at 3.33 Å)", "B": "6 Zr (2 at 2.37 and 4 at 2.41 Å) [BZr₆ octahedron, angles 82 to 98°]"}, "shortest_distances_of_other_pairs_Å": {"Ge–Ge": 3.65}, "lowest_mixture_of_other_formulas": [{"formula": "Zr2Ge", "space_group": "I4/mcm", "share_of_atoms": 0.6, "formation_energy_eV_per_atom": -0.806, "structure_is_by_analogy": true}, {"formula": "ZrB2", "space_group": "P6/mmm", "share_of_atoms": 0.3, "formation_energy_eV_per_atom": -1.063, "structure_is_from": "the Materials Project"}, {"formula": "Zr", "share_of_atoms": 0.1}], "energy_above_that_mixture_meV_per_atom": 85}, "structure": {"cell": {"a": 3.645, "b": 11.016, "c": 9.12}, "sites": [["Zr", "4c", 0, 0.0581, 0.25], ["Zr", "8f", 0, 0.3634, 0.0504], ["Ge", "4c", 0, 0.7554, 0.25], ["B", "4a", 0, 0, 0]], "relaxed_in": "r²SCAN", "before_relaxation": {"source": "a calculated one from the Open Quantum Materials Database", "space_group": "Cmcm", "cell": {"a": 3.636, "b": 11.05, "c": 9.141}, "sites": [["Zr", "4c", 0, 0.0566, 0.25], ["Zr", "8f", 0, 0.3631, 0.0497], ["Ge", "4c", 0, 0.7551, 0.25], ["B", "4a", 0, 0, 0]]}}, "notes_on_the_results": {"notes": ["The formation energy is relative to ω-Zr (lower in r²SCAN than its usual form), diamond Ge and α-rhombohedral B.", "No lower state came from starting with parallel or opposed spins. The first, coarse run had moments, which died in the relaxation."]}, "run_times": {"relaxation_and_ground_state": ["The learned potential PET-MAD, first guess at the structure, which DFT may not use (10 atoms): 9 s on 4 vCPUs (AMD EPYC).", "r²SCAN single point, 9 runs (10 atoms): from 14 s (192 k-points, light settings) to 49 s (192 k-points, spin-polarised, light settings) on 4 vCPUs (Intel Xeon), summing to 5.2 min.", "r²SCAN single point, 3 runs (spin-polarised, light settings): from 21 s (20 atoms, 96 k-points) to 21 s (10 atoms, 192 k-points) on 16 vCPUs (Intel Xeon), summing to 63 s.", "r²SCAN relaxation, 3 runs (10 atoms): from 21 s (576 k-points, 6 steps) to 44 s (192 k-points, spin-polarised, 7 steps) on 16 vCPUs (Intel Xeon), summing to 1.7 min.", "r²SCAN single point with band energies (10 atoms, 288 k-points, bands at 217 k-points): 14 s on 16 vCPUs (Intel Xeon).", "Together these used 68 vCPU-minutes."]}}